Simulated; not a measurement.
{"formula": "Ca3SiO5", "space_group": "P6_3mc", "property": "dielectric response", "method": {"name": "r²SCAN perturbation theory, at 0 K", "program": "dft", "known_error": "In our tests against measurements, in r²SCAN, electronic permittivities of main-group and closed-shell compounds were typically 4% too high (65 crystals), and static ones under 20 were 4% off (85, mostly measured at room temperature)."}, "notes": ["The indices and the reflectance, at normal incidence, hold well below the gap and above the vibrations, and the polarisability is by Clausius and Mossotti's relation. A single permittivity is a mean over directions, and the single index and the reflectance follow from the mean electronic permittivity. The principal indices are listed lowest first, and the birefringence is their spread.", "Tensors have x along a and y in the plane of a and b, and a Born tensor is that of the atom at its site's listed position, with a row for each direction of the field. An element's sites are numbered in the structure's order.", "The listed frequencies are harmonic, at Γ and transverse, with each degenerate set given once. Stability away from Γ wasn't calculated.", "The static permittivity is for a cell that keeps its shape, so it leaves out any part from a piezoelectric strain.", "The remaining notes are on the crystal's structure and ground state.", "The gap in r²SCAN is typically 20 to 30% too narrow, by our tests."], "structure": {"cell": {"a": 7.193, "c": 5.464}, "sites": [["Ca", "6c", 0.1511, 0.8489, 0], ["Si", "2b", "1/3", "2/3", 0.464], ["O", "2a", 0, 0, 0.2573], ["O", "2b", "1/3", "2/3", 0.161], ["O", "6c", 0.2095, 0.7905, 0.5631]], "relaxed_in": "r²SCAN", "starting_structure": "a calculated one from the Materials Project"}, "values": {"static_permittivity": 9.98, "electronic_permittivity": 3.01, "ionic_permittivity": 6.98, "refractive_index": 1.73, "principal_refractive_indices": [1.733, 1.733, 1.737], "birefringence": 0.003, "reflectance_below_the_gap": 0.072, "electronic_polarisability_Å3_per_formula_unit": 11.7, "static_permittivity_tensor": [[8.14, 0, 0], [0, 8.14, 0], [0, 0, 13.7]], "electronic_permittivity_tensor": [[3.0, 0, 0], [0, 3.0, 0], [0, 0, 3.02]], "born_charges_e": [{"site": "Ca", "mean": 2.31, "tensor": [[2.4, -0.16, 0.03], [-0.16, 2.22, -0.02], [0.07, -0.04, 2.31]]}, {"site": "Si", "mean": 3.05, "tensor": [[3.17, 0, 0], [0, 3.17, 0], [0, 0, 2.81]]}, {"site": "O1", "mean": -2.2, "tensor": [[-2.1, 0, 0], [0, -2.1, 0], [0, 0, -2.39]]}, {"site": "O2", "mean": -1.96, "tensor": [[-1.79, 0, 0], [0, -1.79, 0], [0, 0, -2.31]]}, {"site": "O3", "mean": -1.94, "tensor": [[-2.36, 0.49, 0.29], [0.49, -1.79, -0.17], [0.26, -0.15, -1.69]]}], "infrared_active_frequencies_cm-1": [159, 167, 198, 236, 292, 340, 361, 376, 456, 495, 504, 809, 880, 921], "permittivity_that_each_adds": [2.71, 0.09, 0.0, 0.89, 1.24, 0.44, 0.2, 0.29, 0.47, 0.07, 0.19, 0.07, 0.07, 0.26], "other_optical_frequencies_cm-1": [56, 144, 146, 175, 192, 211, 255, 260, 266, 282, 291, 301, 357, 385, 514, 544, 563, 814, 887, 908], "highest_polar_longitudinal_frequency_cm-1": 994}, "measured": ["Measured on Ca3SiO5 (alite): refractive index 1.718 (at 589 nm).", "Measured on Ca3SiO5 (hatrurite, R3m): size of the birefringence 0.006 (at 589 nm, approximate value, natural mineral)."], "ground_state": {"method": "r²SCAN", "program": "dft", "energy_above_hull_meV_per_atom": 28, "magnetic_order": "none"}, "notes_on_the_results": {"notes": ["Of the 6.98 that the ions add to the mean permittivity, 2.71 comes from the vibration at 159 cm⁻¹ (kinetic energy 46% O, 39% Ca and 15% Si), 1.24 from that at 292 cm⁻¹ (54% Ca and 39% O) and 0.89 from that at 236 cm⁻¹ (74% Ca and 19% O). The polar vibrations' mean frequency, weighted by what each adds and taken over inverse squares, is 214 cm⁻¹.", "The lowest optical vibration's kinetic energy is 54% Ca and 46% O, and the highest one's 58% O and 42% Si.", "The remaining notes are on the crystal's structure and ground state.", "Another structure of this formula, one from the Materials Project in space group P-1, lies 12 meV per atom below the crystal."]}, "run_times": {"this_property": ["r²SCAN DFPT Γ-point phonons, permittivity and Born charges with their ground state (18 atoms, 80 k-points, further k-points of its own for the field's response): 43 s on 16 vCPUs (AMD EPYC)."]}}